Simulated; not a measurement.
{"formula": "AgV2O6H", "space_group": "C2/c", "property": "effective masses", "method": {"name": "r²SCAN without spin–orbit coupling or phonons, as the bare bands' conductivity masses, averaged over each edge's carriers at 300 K", "program": "The DFT code and BoltzTraP2 26.3.1"}, "notes": ["A carrier's mass is the harmonic mean over directions.", "The distance to the next band is the least at one k-point, among the states within 0.1 eV of the edge.", "Coordinates of k are in the reciprocal axes of the conventional cell.", "The remaining notes are on the crystal's structure and ground state.", "r²SCAN puts Cu's and Ag's filled d levels too high, so such a compound's gap is typically 0.8 to 1.5 eV too narrow, and can close."], "caution": "Some of these results are doubtful; see the notes after them.", "values": {"electron_mass_mₑ": 4.7, "electron_masses_by_direction_mₑ": {"at 11° from c": 2.8, "at 11° from the normal to the bc plane": 6.1, "along b": 8.5}, "electron_density_of_states_mass_mₑ": 6.4, "effective_density_of_conduction_states_at_300_K_per_cm3": 4e+20, "conduction_bottom_at": "near k = (0.68, 0, −0.4)", "distance_to_the_next_conduction_band_eV": 0.0, "hole_mass_mₑ": 4.9, "hole_masses_by_direction_mₑ": {"at 5° from [10−1]": 4.0, "along b": 5.5, "at 29° from the normal to the ab plane": 5.6}, "hole_density_of_states_mass_mₑ": 5.5, "effective_density_of_valence_states_at_300_K_per_cm3": 3.2e+20, "valence_top_at": "zone-boundary point k = (1, 0, 0)", "distance_to_the_next_valence_band_eV": 0.05}, "structure": {"cell": {"a": 10.744, "b": 9.647, "c": 5.763, "beta": 106.9}, "sites": [["Ag", "4e", 0, 0.1528, 0.25], ["V", "8f", 0.2402, 0.4092, 0.2247], ["O", "8f", 0.0936, 0.101, 0.6794], ["O", "8f", 0.1754, 0.2558, 0.1905], ["O", "8f", 0.1878, 0.502, 0.9488], ["H", "4e", 0, 0.8864, 0.25]], "relaxed_in": "r²SCAN", "starting_structure": "a calculated one from the Alexandria database"}, "ground_state": {"method": "r²SCAN", "program": "dft", "energy_above_hull_meV_per_atom": 56, "magnetic_order": "none"}, "notes_on_the_results": {"on_the_method": {"known_error": "We have no test on bands as narrow as its electrons' and holes', whose masses depend strongly on the functional, and whose real carriers often hop as small polarons."}}, "run_times": {"this_property": ["r²SCAN single point with band energies, 6 runs (20 atoms, 36 k-points): from 4 s (bands at 33 k-points) to 19 s (bands at 320 k-points) on 16 vCPUs, summing to 72 s.", "r²SCAN single point with band energies (20 atoms, 36 k-points, bands at 1 k-point): 13 s on 4 vCPUs (Intel Xeon).", "BoltzTraP2, band interpolation and Boltzmann transport (20 atoms, 8 bands, 597 irreducible k-points): 23 s on 4 vCPUs (Intel Xeon).", "Together these used 22 vCPU-minutes."]}}